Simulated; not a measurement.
{"formula": "BaZr(BO3)2", "space_group": "R-3", "property": "point defect", "of": {"defect": "Ba vacancy"}, "method": {"name": "r²SCAN supercell at one k-point, searched from several starting structures in PBEsol, corrected for its size, and set against HSE06's band edges", "program": "VASP 6.6.1, with our DFT code for the band edges and the permittivity, and pydefect 0.10.1 for the correction"}, "notes": ["Charges from +2 to −2 were calculated, in a supercell of 60 atoms whose images lie 9.7 Å apart. There, at one mean-value k-point, away from Γ, VASP relaxed 21 defect structures with PBEsol, and then, with r²SCAN, the best at each charge that the defect held. A relaxation stops, often at its first step in the second functional, once it is predicted to gain under 4 meV more in the first or 8 meV in the second, and that gain is counted. One that runs out of steps may have up to 50 meV left. The size correction (after Kumagai and Oba) uses a static permittivity of 13.1 to 14.2 by axis.", "The remaining notes are on the crystal's structure and ground state.", "The gap in r²SCAN is typically 20 to 30% too narrow, by our tests."], "caution": "Some of these results are doubtful; see the notes after them.", "structure": {"cell": {"a": 5.182, "c": 16.957}, "sites": [["Ba", "3a", 0, 0, 0], ["Zr", "3b", 0, 0, 0.5], ["B", "6c", 0, 0, 0.2384], ["O", "18f", 0.0345, 0.4619, 0.9066]], "relaxed_in": "r²SCAN", "starting_structure": "a calculated one from the Alexandria database"}, "values": {"stable_charges": null, "transition_levels": null, "formation_energy_with_fermi_level_at_valence_band_top_eV": null, "formation_energy_with_fermi_level_in_mid_gap_eV": null}, "ground_state": {"method": "r²SCAN", "program": "our DFT code", "energy_above_hull_meV_per_atom": 0, "magnetic_order": "none"}, "notes_on_the_results": {"notes": ["The band edges are HSE06's, by our DFT code, 6.1 eV apart. Aligned by the mean electrostatic potential, HSE06's valence-band top lies 0.81 eV below r²SCAN's, and its conduction-band bottom 0.36 eV above r²SCAN's, whose gap is 4.88 eV with the supercell's settings. Unless it is said below, a deep level stays put while those edges move, so its depth changes by that edge's shift.", "The defect's levels aren't settled, since at a charge of +1 the whole cell rearranged. Started from the same rearrangement, the perfect supercell gains nothing that matters in PBEsol, so the rearrangement is the defect's own, and reaches too far for this cell.", "The study goes on without counting those runs of the defect, so none of the numbers below is settled. That leaves no calculated state at a charge of +1, though one there may be stable. It may lie far lower, so any formation energy below may be far too high, and any charge beyond those that were calculated is a guess. As the Fermi level rises through the gap, the defect's charge goes from 0 to −1, then −2. (0/−1) isn't settled: at a charge of 0, a further hole may well be held like the one before it, but this method can't show by how much. (−1/−2) lies 1.54 eV above the valence-band top and 4.52 eV below the conduction-band bottom: its hole traps itself on a single O (one with 1 B, 1 Ba and 1 Zr neighbours). That comes from the closed shell's own orbital, counted from the band edge, which avoids the self-interaction that spreads such a carrier. This level moves with that edge, so HSE06's shift is no part of its depth. It isn't known whether the defect can turn positive.", "At a charge of −2, its 12 nearest O (at first 2.80 to 3.29 Å away) move by up to 0.4 Å outwards, and its 6 nearest B (at first 3.40 Å away) move about 0.05 Å outwards. At a charge of −1 the defect has the trapped hole. 65% of its orbital is on one O, with 21% on another O nearby. The first O's bond to B, of 1.36 Å, lengthens by 0.01 Å, its bond to Zr, of 2.02 Å, lengthens by 0.25 Å, and its bond to Ba, of 3.34 Å, lengthens by 0.13 Å.", "Formation energy, not settled: 0.36 eV with the Fermi level in mid-gap (4.70 eV or less at the valence-band top and −5.70 eV at the conduction-band bottom), under the conditions of growth that favour the defect most, with a chemical potential, counted from the element at 0 K, of −6.31 eV for Ba, in equilibrium with O₂ gas at 1000 K and 1 bar, solid ZrO₂ from the Materials Project and solid BaB₄O₇ from the Materials Project. Under the conditions that favour it least, it costs 4.12 eV more. Where the energy is below zero, the defect would form until it had moved the Fermi level.", "At a charge of −1 the defect can capture an electron from the conduction-band bottom, which frees 4.52 eV. Its luminescence isn't settled, since its levels aren't, so these numbers are only for information. The atoms then move, by 3.8 amu^½ Å in mass-weighted distance, and give 1.47 eV to phonons, so the emission peaks at 3.05 eV. Of that relaxation, 0.45 eV is the correction for the cell's size, mostly for the ions' polarisation beyond it. The motion and its forces are only those within the cell. By the forces that set off that motion, the phonons' mean energy is 80 meV, and so the Huang–Rhys factor is 18. That makes the band 0.81 eV wide at half its height in the cold, and 0.84 eV at 300 K. The two states' parabolas cross 1.6 eV up, which is the classical barrier to capture without light. Any error in HSE06's gap passes into these energies.", "At a charge of +2, +1 and 0 at least one starting structure didn't settle, or rearranged the whole cell, and is left out. At a charge of 0 or above, the vacancy's holes can bond the anions around it in many ways. So further starting structures brought those anions together, or moved one towards the empty site. The most promising new structures, if any, were also relaxed in r²SCAN, and count where it finds them clearly lower. A still lower one isn't ruled out.", "These further numbers aren't settled. By r²SCAN's own states, at 0 and −2, without the trapped one, (0/−2) lies 0.50 eV above the valence-band top.", "Another form of this crystal is 1 meV per atom lower, so this one may be unstable to a distortion that this supercell can't hold."], "on_the_method": {"known_error": "This sort of defect wasn't checked systematically, but donors' levels deeper than 0.1 eV were 0.4 eV from measured ones on average, and anion vacancies' 0.6 eV; formation energies were 0.5 eV off for Schottky and Frenkel pairs, nearly all in halides, and a like calculation of neutral oxygen vacancies was 0.8 eV off."}}, "run_times": {"this_property": ["Our DFT code, r²SCAN single point (10 atoms, 81 k-points): 5 s on 4 vCPUs (Intel Xeon).", "Our DFT code, HSE06 single point with band energies (10 atoms, 50 k-points, bands at 1 k-point): 13 s on 16 vCPUs (Intel Xeon).", "Our DFT code, r²SCAN single point with band energies (10 atoms, 196 k-points, bands at 4 k-points): 8 s on 4 vCPUs (Intel Xeon).", "Our DFT code, r²SCAN DFPT Γ-point phonons, permittivity and Born charges with their ground state (10 atoms, 81 k-points, further k-points of its own for the field's response): 11 s on 16 vCPUs (AMD EPYC).", "pydefect, finite-size charge corrections, 25 runs: 1 to 5 s each on 4 vCPUs, summing to 74 s.", "Its runs, timed or not, include those on the perfect crystal, and any on an element, but not those behind its hull of competing phases."]}}